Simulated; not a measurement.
{"formula": "PtS2", "space_group": "R-3m", "property": "point defect", "of": {"defect": "Se on S's site"}, "method": {"name": "HSE06 supercell at one k-point, with the atoms held where r²SCAN+rVV10 left them after a search in PBEsol, and corrected for its size", "program": "VASP 6.6.1, with our DFT code for the band gap and the permittivities, and pydefect 0.10.1 for the correction"}, "notes": ["Charges from +2 to −2 were calculated, in a supercell of 48 atoms whose images lie 10.2 Å apart. There, at one mean-value k-point, away from Γ, VASP relaxed twelve defect structures with PBEsol, and then, with r²SCAN+rVV10, the best at each charge that the defect held. A relaxation stops, often at its first step in the second functional, once it is predicted to gain under 4 meV more in the first or 8 meV in the second, and that gain is counted. One that runs out of steps may have up to 50 meV left. The size correction (after Kumagai and Oba) uses a static permittivity of 4.1 to 13.3 by axis.", "An electron that might trap itself beside it wasn't sought. Only the nearest neighbours are listed, so longer bonds may be left out.", "The remaining notes are on the crystal's structure and ground state.", "The gap in r²SCAN+rVV10 is typically 20 to 30% too narrow, by our tests."], "values": {"host_band_gap_eV": 2.07, "stable_charges": [0], "transition_levels": []}, "structure": {"cell": {"a": 3.523, "c": 18.561}, "sites": [["Pt", "3a", 0, 0, 0], ["S", "6c", 0, 0, 0.4005]], "relaxed_in": "r²SCAN+rVV10", "starting_structure": "a calculated one from the Alexandria database"}, "ground_state": {"method": "r²SCAN+rVV10", "program": "our DFT code", "energy_above_hull_meV_per_atom": 38, "magnetic_order": "none"}, "notes_on_the_results": {"notes": ["VASP then ran HSE06 on one of the defect's structures and on the perfect cell, with the atoms held. Those are the states that were stable in r²SCAN or might become so, and the hybrid hasn't tested any other charge. The valence-band top is the perfect cell's highest level, moved by r²SCAN's step from its k-point to the true top, and the gap of 2.1 eV is HSE06's by our DFT code. These values leave out spin–orbit coupling, which widens the ground state's gap by 0.03 eV.", "The defect is neutral at every Fermi level, with no level found in the gap. No positive state was found to be stable in the gap. No negative state was found to be stable in the gap.", "Counting from the valence-band top, the study from r²SCAN+rVV10's energies, in the same gap, has no level in the gap.", "At a charge of 0, it has 3 Pt at 2.50 Å, where S had 3 Pt at 2.39 Å.", "The remaining notes are on the crystal's structure and ground state.", "The crystal lies 38 meV per atom above another structure of this formula, a measured one (COD 1541044) in space group P-3m1."], "on_the_method": {"known_error": "This sort of defect wasn't checked systematically, but donors' levels deeper than 0.1 eV were 0.3 eV from measured ones on average, and anion vacancies' 0.5 eV."}}, "run_times": {"this_property": ["Our DFT code, r²SCAN single point, 2 runs (3 atoms): 3 s (196 k-points) and 5 s (578 k-points) on 4 vCPUs (AMD EPYC).", "Our DFT code, r²SCAN single point with band energies, 3 runs (3 atoms, 196 k-points): from 3 s (bands at 100 k-points) to 5 s (bands at 70 k-points) on 4 vCPUs (AMD EPYC), summing to 11 s.", "Our DFT code, HSE06 single point with band energies (3 atoms, 196 k-points, bands at 6 k-points): 31 s on 16 vCPUs (AMD EPYC).", "Our DFT code, r²SCAN single point with band energies (3 atoms, 256 k-points, bands at 4 k-points): 5 s on 4 vCPUs (AMD EPYC).", "Our DFT code, r²SCAN DFPT Γ-point phonons, permittivity and Born charges with their ground state (3 atoms, 256 k-points, further k-points of its own for the field's response): 29 s on 4 vCPUs (AMD EPYC).", "pydefect, finite-size charge corrections, 10 runs: 2 to 3 s each on 4 vCPUs, summing to 22 s.", "Its runs, timed or not, include those on the perfect crystal, and the semilocal search for the defect's structures."]}}